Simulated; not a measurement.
{"formula": "CrSbS", "space_group": "P2_13", "property": "phonon spectrum", "method": {"name": "harmonic phonons by finite displacements in r²SCAN", "program": "The DFT code for the forces and phonopy 4.13 for the interpolation, with our own scripts for the force constants and sums", "known_error": "In our tests of r²SCAN on magnetic insulators, mostly with a U, the highest optical frequency at Γ, without any longitudinal shift, was typically 1% from the measured one and at worst 35% (17 crystals), and the entropy, which lacks the spins' part, up to 22% too low (4)."}, "notes": ["The force constants are from frozen waves at 4 distinct wavevectors, on a superlattice that is at least 12 Å across.", "The LO–TO splitting is from Born charges and ε∞ found by perturbation theory with PBEsol+U, on the crystal as relaxed in PBEsol+U, with a U of 2.8 eV on Cr, so the longitudinal modes and the highest frequency are less sure than the rest.", "The optical frequencies at Γ are without the shift of the longitudinal modes.", "The sums over the modes are given whether or not the crystal survives to each temperature, and leave out anharmonicity, thermal expansion and the spins' part.", "An instability between the calculated wavevectors could be missed, as could a weak one to a uniform strain.", "The Debye temperature is that of a Debye spectrum with the same mean frequency, and can lie far from the usual one, which rests on the sound waves.", "The dispersion's lines are in the reciprocal axes of the conventional cell, and run from Γ up to the wave that doubles the primitive cell. A point with * is interpolated, which is least sure for the lowest branches, and can make a real mode imaginary. At ζ = 0 the longitudinal modes have their shift for that direction.", "The values leave out spin–orbit coupling.", "The remaining notes are on the crystal's structure and ground state.", "r²SCAN can choose the wrong magnetic order, or give one to a crystal that really has none."], "caution": "The crystal's structure or ground state is in some doubt; see the notes after the results.", "structure": {"cell": {"a": 6.223}, "sites": [["Cr", "4a", 0.0225, 0.0225, 0.0225], ["Sb", "4a", 0.3796, 0.3796, 0.3796], ["S", "4a", 0.6128, 0.6128, 0.6128]], "relaxed_in": "r²SCAN", "starting_structure": "a calculated one from the Alexandria database"}, "values": {"has_imaginary_modes": false, "highest_frequency_cm-1": 312, "optical_frequencies_at_gamma_cm-1": [95, 95, 95, 102, 102, 104, 128, 128, 128, 185, 185, 185, 200, 200, 209, 209, 209, 218, 226, 226, 226, 271, 271, 271, 273, 273, 286, 286, 286, 302, 310, 310, 310], "highest_longitudinal_frequency_at_gamma_cm-1": 312, "frequencies_at_zone_boundary_cm-1": {"X": [68, 68, 72, 72, 110, 110, 113, 113, 116, 116, 120, 120, 175, 175, 181, 181, 195, 195, 209, 209, 233, 233, 240, 240, 270, 270, 272, 272, 281, 281, 288, 288, 307, 307, 311, 311], "M": [91, 91, 94, 94, 104, 104, 107, 107, 113, 113, 122, 122, 173, 173, 181, 181, 198, 198, 200, 200, 239, 239, 241, 241, 273, 273, 274, 274, 285, 285, 287, 287, 309, 309, 311, 311], "R": [99, 99, 99, 99, 103, 103, 103, 103, 116, 116, 116, 116, 182, 182, 182, 182, 200, 200, 200, 200, 238, 238, 238, 238, 279, 279, 279, 279, 284, 284, 284, 284, 311, 311, 311, 311]}, "dispersion_cm-1": {"(ζ, 0, 0)": {"ζ = 0": [0, 0, 0, 95, 95, 96, 102, 102, 104, 128, 128, 128, 185, 185, 188, 201, 201, 209, 209, 209, 218, 226, 226, 226, 271, 271, 272, 273, 273, 286, 286, 287, 302, 310, 310, 312], "ζ = 1/4*": [37, 39, 69, 89, 95, 101, 106, 107, 109, 123, 124, 126, 179, 182, 185, 191, 199, 199, 207, 210, 225, 231, 234, 235, 269, 271, 272, 273, 277, 284, 287, 288, 304, 310, 310, 312], "ζ = 1/2": [68, 68, 72, 72, 110, 110, 113, 113, 116, 116, 120, 120, 175, 175, 181, 181, 195, 195, 209, 209, 233, 233, 240, 240, 270, 270, 272, 272, 281, 281, 288, 288, 307, 307, 311, 311]}, "(ζ, ζ, 0)": {"ζ = 0": [0, 0, 0, 95, 95, 96, 102, 102, 104, 128, 128, 128, 185, 185, 188, 201, 201, 209, 209, 209, 218, 226, 226, 226, 271, 271, 272, 273, 273, 286, 286, 287, 302, 310, 310, 312], "ζ = 1/4*": [53, 61, 86, 94, 98, 102, 104, 105, 116, 119, 121, 124, 175, 179, 183, 189, 192, 201, 204, 210, 230, 234, 236, 239, 270, 270, 273, 276, 278, 284, 287, 288, 305, 310, 310, 311], "ζ = 1/2": [91, 91, 94, 94, 104, 104, 107, 107, 113, 113, 122, 122, 173, 173, 181, 181, 198, 198, 200, 200, 239, 239, 241, 241, 273, 273, 274, 274, 285, 285, 287, 287, 309, 309, 311, 311]}, "(ζ, ζ, ζ)": {"ζ = 0": [0, 0, 0, 95, 95, 96, 102, 102, 104, 128, 128, 128, 185, 185, 188, 201, 201, 209, 209, 209, 218, 226, 226, 226, 271, 271, 272, 273, 273, 286, 286, 287, 302, 310, 310, 312], "ζ = 1/4*": [68, 69, 93, 98, 99, 103, 106, 109, 115, 117, 119, 123, 174, 178, 181, 187, 188, 203, 205, 207, 231, 237, 238, 241, 271, 272, 275, 278, 280, 283, 286, 288, 307, 310, 310, 311], "ζ = 1/2": [99, 99, 99, 99, 103, 103, 103, 103, 116, 116, 116, 116, 182, 182, 182, 182, 200, 200, 200, 200, 238, 238, 238, 238, 279, 279, 279, 279, 284, 284, 284, 284, 311, 311, 311, 311]}}, "density_of_states": {"bin_width_cm-1": 20, "percent_of_modes": [0, 0, 1, 3, 8, 16, 5, 0, 5, 11, 6, 9, 2, 12, 10, 11]}, "mean_frequency_cm-1": 199, "mean_frequency_by_element_cm-1": {"Cr": 215, "Sb": 129, "S": 253}, "debye_temperature_of_the_mean_frequency_K": 381, "widest_gap_cm-1": 43, "branch_groups": [{"branches": 12, "range_cm-1": [0, 128], "kinetic_energy_percent": {"Sb": 79, "Cr": 14}}, {"branches": 8, "range_cm-1": [171, 211], "kinetic_energy_percent": {"Cr": 45, "S": 37, "Sb": 18}}, {"branches": 4, "range_cm-1": [218, 241], "kinetic_energy_percent": {"Cr": 87, "Sb": 11}}, {"branches": 8, "range_cm-1": [269, 289], "kinetic_energy_percent": {"S": 59, "Cr": 38}}, {"branches": 4, "range_cm-1": [302, 312], "kinetic_energy_percent": {"S": 85, "Sb": 11}}], "zero_point_energy_meV_per_atom": 37.0, "vibrational_free_energy_meV_per_atom": {"50 K": 37, "100 K": 34, "200 K": 18, "298 K": -7, "600 K": -129, "1000 K": -348}, "vibrational_entropy_J_per_K_mol_atoms": {"50 K": 2.3, "100 K": 8.6, "200 K": 20.8, "298 K": 29.5, "600 K": 46.2, "1000 K": 58.7}, "isochoric_heat_capacity_J_per_K_mol_atoms": {"50 K": 5.3, "100 K": 13.5, "200 K": 20.8, "298 K": 22.9, "600 K": 24.4, "1000 K": 24.7}, "isochoric_specific_heat_at_298_K_J_per_g_K": 0.334, "mean_on_site_force_constant_N_per_m": {"Cr": 153, "Sb": 142, "S": 128}, "rms_displacement_along_one_axis_at_298_K_Å": {"Cr": 0.074, "Sb": 0.076, "S": 0.079}, "rms_displacement_along_one_axis_at_0_K_Å": {"Cr": 0.042, "Sb": 0.035, "S": 0.048}}, "ground_state": {"method": "r²SCAN", "program": "dft", "energy_above_hull_meV_per_atom": 143, "magnetic_order": "ferromagnetic"}, "notes_on_the_results": {"notes": ["The zone's boundary is listed only where a wave doubles the cell. The softest mode there has 68% of its kinetic energy on Sb, 21% on Cr and 12% on S, and moves the atoms mostly across the wavevector. Sb moves furthest.", "The forces are those of its calculated ferromagnetic order at 0 K.", "The remaining notes are on the crystal's structure and ground state.", "Without a U, the gap in r²SCAN of a compound with moments on an open d shell can be several times too narrow."]}, "run_times": {"this_property": ["r²SCAN single point (12 atoms, 256 k-points, spin-polarised): 51 s on 4 vCPUs (Intel Xeon).", "r²SCAN single point, 27 runs (spin-polarised): from 36 s (12 atoms, 256 k-points) to 5.0 min (24 atoms, 128 k-points) on 16 vCPUs (Intel Xeon), summing to 71 min.", "PBEsol+U single point, 14 runs (12 atoms, spin-polarised): from 7 s (3×3×3 k-mesh, light settings) to 34 s (54 k-points) on 4 vCPUs (Intel Xeon), summing to 4.6 min.", "PBEsol+U search for the lowest filling of the orbitals, 2 runs (12 atoms, 3×3×3 k-mesh, spin-polarised, light settings): 10 to 35 s each on 4 vCPUs (Intel Xeon).", "PBEsol+U relaxation (12 atoms, 5×5×5 k-mesh, spin-polarised, 5 steps): 24 s on 4 vCPUs (Intel Xeon).", "PBEsol+U single point with band energies, 4 runs (12 atoms, 250 k-points, spin-polarised): from 35 s (bands at 15 k-points) to 60 s (bands at 42 k-points) on 4 vCPUs (Intel Xeon), summing to 3.3 min.", "PBEsol+U DFPT permittivity and Born charges with their ground state (12 atoms, 5×5×5 k-mesh, further k-points of its own for the field's response, spin-polarised): 36 s on 16 vCPUs (Intel Xeon).", "phonopy, phonon spectrum and thermal properties from given force constants (12 atoms): 1 s on 4 vCPUs (AMD EPYC).", "phonopy, phonon density of states from given force constants (12 atoms): 1 s on 4 vCPUs (AMD EPYC).", "phonopy, phonon dispersion from given force constants (12 atoms): 1 s on 4 vCPUs (AMD EPYC).", "Together these used 20 vCPU-hours."]}}